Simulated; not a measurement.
{"formula": "Mg2ScNbN4", "space_group": "P2/m", "property": "Seebeck coefficient against doping and temperature", "of": {"carriers": "electrons"}, "method": {"name": "Boltzmann equation at a constant relaxation time, on r²SCAN's bands with spin–orbit coupling", "program": "The DFT code and BoltzTraP2 26.3.1", "known_error": "In our tests on 18 doped crystals with gaps under 1 eV in r²SCAN, it missed 76 measured coefficients by 24 μV/K in the median, and nine in ten by under 100."}, "notes": ["BoltzTraP2 interpolated the bands from 388 k-points that symmetry leaves distinct, and misses further points near the edges by about 2 meV.", "The undoped values hang on the gap, and the coefficient above all on the assumption that electrons and holes have the same relaxation time. At 300 K they hold only for a perfect crystal, since a real one's defects can outnumber so few carriers. At 300 K the coefficient can be tens of μV/K off, since the sums count no state over 18 kT from the Fermi level.", "Each mass is that of one parabolic band with as many electrons and the same conductivity or Seebeck coefficient. Those are of the electrons alone, and count the undoped crystal's own among them.", "The values without an axis are for grains of all orientations side by side. In so low a symmetry the axes are the conductivity's principal ones, which are found anew at each doping and temperature.", "While one sign of carrier conducts, the coefficient depends on how the relaxation time changes with energy, and not on its length. The second set of values has scattering in proportion to the density of states, which in doped crystals missed measurements by more, nearly always falling short, and sometimes had the wrong sign.", "Doping only moves the Fermi level in the static crystal's bands, which is crude at 10²¹ per cm³. Phonon drag and polarons are left out, and whether the crystal can be so doped or so heated isn't calculated."], "caution": "Some of these results are doubtful; see the notes after them.", "values": {"net_doping_per_cm3": [1e+18, 1e+19, 1e+20, 1e+21], "seebeck_coefficient_microvolt_per_K": {"300 K": [-381, -195, -68, null], "600 K": [-435, -290, -129, null], "900 K": [-152, -301, -181, -74]}, "seebeck_coefficient_with_scattering_by_density_of_states_microvolt_per_K": {"300 K": [-320, -141, -30, null], "600 K": [-401, -222, -67, null], "900 K": [-306, -262, -104, -17]}, "seebeck_coefficient_by_axis_microvolt_per_K": {"best conducting": {"300 K": [-383, -197, -70, null], "600 K": [-450, -295, -134, null], "900 K": [-232, -322, -188, -76]}, "second": {"300 K": [-381, -195, -68, null], "600 K": [-447, -290, -129, null], "900 K": [-195, -310, -178, -64]}, "third": {"300 K": [-366, -180, -52, null], "600 K": [-316, -262, -99, null], "900 K": [209, -145, -141, -125]}}, "conductivity_over_relaxation_time_1e18_per_ohm_m_s": {"300 K": [0.076, 0.74, 6.5, null], "600 K": [0.077, 0.68, 6.2, null], "900 K": [0.35, 0.73, 5.8, 43]}, "conductivity_over_relaxation_time_by_axis_1e18_per_ohm_m_s": {"best conducting": {"300 K": [0.12, 1.1, 10, null], "600 K": [0.12, 1.1, 10, null], "900 K": [0.51, 1.2, 9.7, 78]}, "second": {"300 K": [0.086, 0.84, 7.4, null], "600 K": [0.086, 0.78, 7.0, null], "900 K": [0.37, 0.81, 6.6, 46]}, "third": {"300 K": [0.026, 0.25, 1.7, null], "600 K": [0.024, 0.2, 1.5, null], "900 K": [0.16, 0.21, 1.3, 5.8]}}, "undoped_seebeck_coefficient_microvolt_per_K": {"300 K": -245, "600 K": -144, "900 K": -102}, "undoped_seebeck_coefficient_with_scattering_by_density_of_states_microvolt_per_K": {"300 K": -687, "600 K": -422, "900 K": -304}, "undoped_seebeck_coefficient_by_axis_microvolt_per_K": {"best conducting": {"300 K": -257, "600 K": -231, "900 K": -192}, "second": {"300 K": -334, "600 K": -213, "900 K": -149}, "third": {"300 K": -33, "600 K": 235, "900 K": 261}}, "undoped_conductivity_over_relaxation_time_1e18_per_ohm_m_s": {"300 K": 4.9e-05, "600 K": 0.029, "900 K": 0.33}, "undoped_conductivity_over_relaxation_time_by_axis_1e18_per_ohm_m_s": {"best conducting": {"300 K": 7.4e-05, "600 K": 0.042, "900 K": 0.47}, "second": {"300 K": 4.8e-05, "600 K": 0.03, "900 K": 0.34}, "third": {"300 K": 2.4e-05, "600 K": 0.015, "900 K": 0.16}}, "undoped_carriers_of_each_sign_per_cm3": {"300 K": 410000000000000.0, "600 K": 2.8e+17, "900 K": 3.5e+18}, "fermi_level_above_the_conduction_band_bottom_eV": {"300 K": [-0.05, 0.02, 0.16, null], "600 K": [-0.15, -0.03, 0.14, null], "900 K": [-0.18, -0.1, 0.11, 0.49]}, "conductivity_mass_in_electron_masses": {"300 K": [0.37, 0.38, 0.43, null], "600 K": [0.41, 0.41, 0.45, null], "900 K": [0.45, 0.45, 0.48, 0.65]}, "seebeck_mass_in_electron_masses": {"300 K": [0.41, 0.43, 0.5, null], "600 K": [0.47, 0.47, 0.54, null], "900 K": [0.53, 0.53, 0.58, 0.85]}, "highest_power_factor_over_relaxation_time_1e10_W_per_m_K2_s": {"300 K": 3.4, "600 K": 12, "900 K": 24}, "doping_at_that_power_factor_per_cm3": {"300 K": 6e+20, "600 K": 5e+20, "900 K": 6e+20}, "seebeck_coefficient_at_that_power_factor_microvolt_per_K": {"300 K": -34, "600 K": -69, "900 K": -93}, "with_a_coefficient_of_at_least_100_microvolt_per_K": {"highest_power_factor_over_relaxation_time_1e10_W_per_m_K2_s": {"300 K": 3.2, "600 K": 11, "900 K": 24}, "doping_at_that_power_factor_per_cm3": {"300 K": 3e+19, "600 K": 2e+20, "900 K": 5e+20}, "seebeck_coefficient_at_that_power_factor_microvolt_per_K": {"300 K": -119, "600 K": -101, "900 K": -100}}, "gap_of_these_bands_eV": 0.53}, "structure": {"cell": {"a": 5.357, "b": 3.126, "c": 5.408, "beta": 109.3}, "sites": [["Mg", "1a", 0, 0, 0], ["Mg", "1f", 0, 0.5, 0.5], ["Sc", "1e", 0.5, 0.5, 0], ["Nb", "1g", 0.5, 0, 0.5], ["N", "2m", 0.2645, 0, 0.7416], ["N", "2n", 0.2653, 0.5, 0.265]], "relaxed_in": "r²SCAN", "starting_structure": "a calculated one from the Alexandria database"}, "ground_state": {"method": "r²SCAN", "program": "dft", "energy_above_hull_meV_per_atom": 33, "magnetic_order": "none"}, "notes_on_the_results": {"notes": ["The undoped crystal's own electrons and holes change the coefficient by 10 μV/K or more up to 10¹⁸ per cm³ at 600 K and up to 10¹⁹ at 900 K, and the second set's often at heavier doping and lower temperature too. Those values hang on the gap, and on giving electrons and holes the same relaxation time. r²SCAN usually makes a gap too narrow. HSE06 gives these bands a gap of 1.08 eV.", "The bands have a gap of 0.53 eV, against a gap of 0.53 eV without spin–orbit coupling.", "Within 0.3 eV of their bottom, the conduction bands have minima at Γ (one valley).", "A null Seebeck coefficient at one doping is where the Fermi level would lie over 0.5 eV beyond the gap, which wasn't calculated.", "The highest power factor is sought among the dopings of 10¹⁷ to 10²¹ per cm³ that give the coefficient the carriers' own sign, and leave the Fermi level within 0.5 eV of the gap. At 300, 600 and 900 K its coefficient is under 100 μV/K in size, so the carriers' own conduction of heat would leave a poor thermoelectric.", "The remaining notes are on the crystal's structure and ground state.", "At its size, the gap in r²SCAN is typically 20 to 40% too narrow, by our tests, and can be under half the real one."]}, "run_times": {"this_property": ["r²SCAN+SOC single point with band energies, 3 runs (8 atoms, 224 k-points): from 15 s (bands at 126 k-points) to 23 s (bands at 172 k-points) on 16 vCPUs (Intel Xeon), summing to 59 s.", "BoltzTraP2, band interpolation and Boltzmann transport (8 atoms, 5 bands, 388 irreducible k-points): 7 s on 4 vCPUs (AMD EPYC).", "BoltzTraP2, band interpolation and search for valleys (8 atoms, 5 bands, 388 irreducible k-points): 5 s on 4 vCPUs (AMD EPYC).", "Together these used 17 vCPU-minutes."]}}